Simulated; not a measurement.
{"formula": "TlCuOsCl6", "space_group": "C2", "property": "effective masses", "method": {"name": "r²SCAN+rVV10 without spin–orbit coupling or phonons, as the bare bands' conductivity masses, averaged over each edge's carriers at 300 K", "program": "The DFT code and BoltzTraP2 26.3.1"}, "notes": ["A carrier's mass is the harmonic mean over directions.", "The distance to the next band is the least at one k-point, among the states within 0.1 eV of the edge.", "A density-of-states mass is that of one band with both spins which would hold as many carriers.", "The moments are held in their order, which a real crystal may have lost at 300 K. Another order, even of nearly the same energy, can halve or double a heavy mass.", "Coordinates of k are in the reciprocal axes of the conventional cell.", "The remaining notes are on the crystal's structure and ground state.", "r²SCAN binds monovalent Cu in halides too weakly against divalent Cu and the metal, by 0.3 to 0.5 eV for each Cu atom in our tests against measurement. So it makes the real CuCl, CuBr and CuI unstable, and halides with less Cu too stable.", "Without a U, the gap in r²SCAN+rVV10 of a compound with moments on an open d shell can be several times too narrow.", "With spin–orbit coupling a gap in r²SCAN+rVV10 is usually too narrow, so it needn't be nearer the real one than the gap without.", "The magnetic orders were compared without spin–orbit coupling, which is strong on Os, and can change which is lowest.", "r²SCAN+rVV10 can choose the wrong magnetic order, or give one to a crystal that really has none."], "caution": "Some of these results are doubtful; see the notes after them.", "values": {"electron_mass_mₑ": 6.5, "electron_masses_by_direction_mₑ": {"at 19° from the normal to the ab plane": 4.8, "at 19° from a": 7.3, "along b": 9.0}, "electron_density_of_states_mass_mₑ": 4.7, "effective_density_of_conduction_states_at_300_K_per_cm3": 2.6e+20, "conduction_bottom_at": "near k = (0.23, 0, −0.04)", "distance_to_the_next_conduction_band_of_its_spin_eV": 0.11, "distance_to_the_conduction_bottom_of_the_other_spin_eV": 1.74, "hole_mass_mₑ": 3.3, "hole_masses_by_direction_mₑ": {"at 19° from [101]": 2.5, "at 14° from [10−1]": 2.9, "along b": 7.0}, "hole_density_of_states_mass_mₑ": 3.7, "effective_density_of_valence_states_at_300_K_per_cm3": 1.8e+20, "valence_top_at": "near k = (0.37, 0, 0.1)", "distance_to_the_next_valence_band_of_its_spin_eV": 0.12, "distance_to_the_valence_top_of_the_other_spin_eV": 0.33}, "structure": {"cell": {"a": 6.453, "b": 10.503, "c": 6.941, "beta": 92.59}, "sites": [["Tl", "2a", 0, 0, 0], ["Cu", "2b", 0, 0.6884, 0.5], ["Os", "2b", 0, 0.3484, 0.5], ["Cl", "4c", 0.1335, 0.5182, 0.6957], ["Cl", "4c", 0.159, 0.203, 0.7099], ["Cl", "4c", 0.1961, 0.841, 0.6729]], "relaxed_in": "r²SCAN+rVV10", "starting_structure": "a calculated one from the Alexandria database"}, "ground_state": {"method": "r²SCAN+rVV10", "program": "dft", "energy_above_hull_meV_per_atom": 85, "magnetic_order": "ferromagnetic"}, "notes_on_the_results": {"notes": ["Spin–orbit coupling, which is left out, takes much of r²SCAN+rVV10's gap, so the real masses may be far from these, and even several times lighter.", "HSE06 puts the conduction bottom at Γ, so the electrons' masses may differ from these.", "The gap of these bands, 0.19 eV, is well under HSE06's, 0.88, but HSE06 can overstate the gaps of such compounds, so either may be the nearer.", "The remaining notes are on the crystal's structure and ground state.", "The crystal's relaxation began in space group P312 with 9 atoms in the primitive cell, and didn't keep that symmetry."], "on_the_method": {"known_error": "We have no test on magnets or on bands as narrow as its electrons' and holes', whose masses depend strongly on the functional, and whose real carriers often hop as small polarons."}}, "run_times": {"this_property": ["r²SCAN+rVV10 single point with band energies, 6 runs (9 atoms, 180 k-points, spin-polarised): from 13 s (bands at 2 k-points) to 47 s (bands at 320 k-points) on 16 vCPUs (Intel Xeon), summing to 3.2 min.", "BoltzTraP2, band interpolation and Boltzmann transport (9 atoms, 5 bands, 589 irreducible k-points): 5 s on 4 vCPUs (AMD EPYC).", "Together these used 51 vCPU-minutes."]}}